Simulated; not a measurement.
{"formula": "WMoSe4", "space_group": "Cmm2", "property": "point defect", "of": {"defect": "Nb on W's site"}, "method": {"name": "r²SCAN+rVV10 supercell at one k-point, searched from several starting structures in PBEsol, corrected for its size, and set against HSE06's band edges", "program": "VASP 6.6.1, with our DFT code for the band edges and the permittivity, and pydefect 0.10.1 for the correction", "known_error": "Twenty-four acceptors' levels were 0.26 eV from measured ones on average, and mostly too deep; formation energies were 0.5 eV off for Schottky and Frenkel pairs, nearly all in halides, and a like calculation of neutral oxygen vacancies was 0.8 eV off."}, "notes": ["Charges from +1 to −1 were calculated, in a supercell of 48 atoms whose images lie 10.1 Å apart. There, at one mean-value k-point, away from Γ, VASP relaxed eight defect structures with PBEsol, and then, with r²SCAN+rVV10, the best at each charge that the defect held. A relaxation stops, often at its first step in the second functional, once it is predicted to gain under 4 meV more in the first or 8 meV in the second, and that gain is counted. One that runs out of steps may have up to 50 meV left. The size correction (after Kumagai and Oba) uses a static permittivity of 6.2 to 15.4 by axis.", "Where Nb has a partly filled d or f shell, its levels are less sure, since r²SCAN misplaces such a shell.", "Only the nearest neighbours are listed, so longer bonds may be left out."], "caution": "The crystal's structure or ground state is in some doubt; see the notes after the results.", "structure": {"cell": {"a": 3.311, "b": 13.329, "c": 5.713}, "sites": [["W", "2a", 0, 0, 0], ["Mo", "2b", 0, 0.5, 0.4978], ["Se", "4e", 0, 0.1247, 0.3323], ["Se", "4e", 0, 0.3756, 0.8327]], "relaxed_in": "r²SCAN+rVV10", "starting_structure": "a calculated one from the Open Quantum Materials Database"}, "values": {"host_band_gap_eV": 1.5, "stable_charges": [0, -1], "transition_levels": [{"charges": "0/-1", "above_valence_band_eV": 0.1, "below_conduction_band_eV": 1.4, "kind": "shallow acceptor"}], "formation_energy_with_fermi_level_at_valence_band_top_eV": {"0": 0.24, "-1": 0.34}, "formation_energy_with_fermi_level_in_mid_gap_eV": -0.41, "growth_for_these_energies": {"favours_the_defect": "most", "chemical_potentials_from_elements_at_0_K_eV": {"Nb": -2.67, "W": -1.5}, "in_equilibrium_with": ["the phases into which the crystal would decompose, in its place", "solid MoSe₂ from the Materials Project", "solid NbSe₂ from the Materials Project"]}}, "ground_state": {"method": "r²SCAN+rVV10", "program": "our DFT code", "energy_above_hull_meV_per_atom": 6, "magnetic_order": "none"}, "notes_on_the_results": {"notes": ["Aligned by the mean electrostatic potential, HSE06's valence-band top lies 0.20 eV below r²SCAN+rVV10's, and its conduction-band bottom 0.21 eV above r²SCAN+rVV10's, whose gap is 1.08 eV with the supercell's settings. These values leave out spin–orbit coupling, which narrows the ground state's gap by 0.04 eV. Unless it is said below, a deep level stays put while those edges move, so its depth changes by that edge's shift.", "The level (0/−1) is shallow: no deeper state of its hole was found by a search that began in PBEsol, and a hydrogen-like model with a calculated band mass of 0.96 free-electron masses binds it by roughly 0.1 eV.", "At a charge of −1, it has 6 Se at 2.58 Å, where W had 6 Se at 2.53 Å.", "These energies put the crystal 6 meV per atom above its competing phases of other formulas, which is within the functional's error, so it is taken as level with them, which narrows the chemical potentials' range or fixes them.", "With the Fermi level less than 1.15 eV below the conduction-band bottom its energy is below zero, so it would form until it had pushed the Fermi level back.", "The remaining notes are on the crystal's structure and ground state.", "Another structure of this formula, one from the Materials Project in space group P-6m2, lies 5 meV per atom below the crystal.", "At its size, the gap in r²SCAN+rVV10 is typically 20 to 40% too narrow, by our tests, and can be under half the real one."]}, "run_times": {"this_property": ["Our DFT code, r²SCAN single point, 2 runs (6 atoms): 8 s (80 k-points) and 12 s (360 k-points) on 4 vCPUs (AMD EPYC).", "Our DFT code, r²SCAN single point with band energies, 4 runs (6 atoms): from 9 s (80 k-points, bands at 10 k-points) to 15 s (80 k-points, bands at 100 k-points) on 4 vCPUs (AMD EPYC), summing to 47 s.", "Our DFT code, HSE06 single point with band energies (6 atoms, 144 k-points, bands at 4 k-points): 81 s on 16 vCPUs (AMD EPYC).", "Our DFT code, r²SCAN DFPT Γ-point phonons, permittivity and Born charges with their ground state (6 atoms, 144 k-points, further k-points of its own for the field's response): 37 s on 16 vCPUs (AMD EPYC).", "pydefect, finite-size charge corrections, 7 runs: 2 s each on 4 vCPUs, summing to 14 s.", "Its runs, timed or not, include those on the perfect crystal, and any on an element, but not those behind its hull of competing phases."]}}